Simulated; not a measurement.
{"formula": "CeUO4", "space_group": "R-3m", "property": "relaxed structure and formation energy", "method": {"name": "r²SCAN+U (U = 1 eV on Ce and 1 eV on uranium)", "program": "dft", "known_error": "On oxides and halides of Ce and uranium in our tests, it missed measured formation enthalpies by 0.04 eV per atom on average."}, "notes": ["A learned potential took the relaxation's first steps, and DFT finished it. No distortion of lower symmetry was looked for, except any that an order of spins or orbitals brings, so the crystal may be unstable against one.", "The values with spin–orbit coupling rest on a further run, with no atom moved and the spins started along c. All the others leave it out.", "The hull is built from a list of measured and predicted phases of these elements, in the same method. Most of those were relaxed by a learned potential and then loosely by DFT, which in a few left the potential's cell as it was.", "The energies of the metals with a U, and of O₂, F₂ and Cl₂, each have a shift that is fitted to measured formation enthalpies.", "A label such as O1 counts that element's sites, in the structure's order.", "The formation energy is relative to Ce's fitted energy, uranium's fitted energy and O₂'s fitted energy.", "The relaxed crystal is itself among the listed phases, one from the Materials Project.", "The moments on uranium are the spins alone, without the orbital moment, which opposes the spin and is usually as large or larger. The real moments on uranium, and their order, may be quite different, or they may vanish.", "Uranium has no stable isotope, so this crystal is radioactive.", "Its gap is called direct or indirect in the zone of the magnetic cell, which is twice as large as the crystal's primitive cell and folds its bands.", "Its two gaps alone don't show whether spin–orbit coupling has inverted the bands.", "The formation energy isn't corrected for spin–orbit coupling.", "In our tests on UO₂, CeO₂ and CeF₃, the gap in r²SCAN+U was about 1 to 3 eV too narrow (against the measured gaps in Chen and Kaltsoyannis, J. Phys. Chem. C 126, 11426, 2022; Lukens et al., Chemical Science, 2023; and Itoh et al., Journal of Luminescence, 2009).", "With spin–orbit coupling a gap in r²SCAN+U is usually too narrow, unless the bands are inverted, so it needn't be nearer the real one than the gap without.", "r²SCAN+U can choose the wrong magnetic order, or give one to a crystal that really has none."], "caution": "Some of these results are doubtful; see the notes after them.", "structure": {"cell": {"a": 3.92, "c": 18.588}, "sites": [["Ce", "3a", 0, 0, 0], ["U", "3b", 0, 0, 0.5], ["O", "6c", 0, 0, 0.1334], ["O", "6c", 0, 0, 0.3841]], "relaxed_in": "r²SCAN+U (U = 1 eV on Ce and 1 eV on uranium)", "before_relaxation": {"source": "a calculated one from the Alexandria database", "space_group": "R-3m", "cell": {"a": 3.867, "c": 18.755}, "sites": [["Ce", "3a", 0, 0, 0], ["U", "3b", 0, 0, 0.5], ["O", "6c", 0, 0, 0.1298], ["O", "6c", 0, 0, 0.3807]]}}, "values": {"formation_energy_eV_per_atom": -3.764, "energy_above_hull_meV_per_atom": 0, "band_gap_eV": 0.23, "gap_is_direct": false, "least_direct_gap_eV": 0.3, "density_g_per_cm3": 8.91, "volume_Å3_per_atom": 13.74, "magnetic_order": "antiferromagnetic", "kind_of_order_is_decided_in_this_method": true, "net_moment_μB_per_formula_unit": 0.0, "band_gap_with_spin_orbit_eV": 0.13, "dimensions_of_bonding": 3, "is_polar": false, "nearest_neighbours_Å": {"U–O": 2.15, "Ce–O": 2.45}, "neighbours": {"Ce": "8 O (6 at 2.45 and 2 at 2.48 Å) [CeO₈ cube]", "U": "8 O (2 at 2.15 and 6 at 2.35 Å) [UO₈ cube]", "O1": "3 U at 2.35 Å and 1 Ce at 2.48 Å", "O2": "1 U at 2.15 Å and 3 Ce at 2.45 Å"}, "shortest_distances_of_other_pairs_Å": {"Ce–U": 3.84, "Ce–Ce": 3.92, "U–U": 3.92}, "lowest_mixture_of_other_formulas": [{"formula": "Ce3U2O10", "space_group": "P-1", "share_of_atoms": 0.833, "formation_energy_eV_per_atom": -3.773, "structure_is_by_analogy": true}, {"formula": "UO2", "space_group": "Cmce", "share_of_atoms": 0.167, "formation_energy_eV_per_atom": -3.696, "structure_is_from": "our own calculations"}], "energy_above_that_mixture_meV_per_atom": -4}, "notes_on_the_results": {"notes": ["Through its 8 O, Ce shares edges with 6 Ce and 6 U. Through its 8 O, U shares edges with 6 Ce and 6 U.", "Another structure of this formula, one built by analogy with a form of CePaO₄, in space group I4_1/amd, lies 22 meV per atom above the crystal.", "Not all of this formula's structures in our list were calculated, and another may lie nearer to the crystal in energy than the one that is 22 meV per atom higher.", "An order of the f orbitals strains the crystal by up to 1.8% and shifts atoms by up to 0.02 Å, which is averaged out in the structure that is given. Before that averaging, U has 8 O (2 at 2.15, 2 at 2.29 and 4 at 2.37 Å); Ce has 8 O (2 at 2.43, 4 at 2.46 and 2 at 2.48 Å).", "Occupations of the f shells' natural orbitals, out of 1 for each spin, with U = 1 eV on Ce and 1 eV on uranium: Ce, majority 0.90, 0.06, 0.02 × 2, 0.01 × 3 and minority 0.05, 0.02 × 2, 0.01 × 4; U, majority 0.99, 0.30, 0.23, 0.11, 0.10, 0.07, 0.06 and minority 0.20, 0.13, 0.10 × 2, 0.07, 0.06, 0.05. These 5f orbitals are found without spin–orbit coupling, which would mix them, so the real states are combinations of them.", "The electrons with a U may settle in several states, and this is the lowest that a search found in this cell. The orbitals with a U have less symmetry than the starting structure, and the atoms were free to follow. An order of f orbitals can distort a crystal far more here than it really does. The moment on Ce is the spin alone, without the orbital moment, which opposes the spin and is usually larger."]}, "run_times": {"relaxation_and_ground_state": ["The learned potential PET-OMat, first guess at the structure, which DFT may not use (6 atoms): 10 s on 4 vCPUs (AMD EPYC).", "r²SCAN+U single point, 22 runs: from 16 s (6 atoms, 160 k-points, spin-polarised, light settings) to 4.2 min (6 atoms, 108 k-points, spin-polarised) on 4 vCPUs, summing to 29 min.", "r²SCAN+U single point, 8 runs (spin-polarised): from 19 s (12 atoms, 96 k-points, light settings) to 5.5 min (12 atoms, 256 k-points) on 16 vCPUs, summing to 14 min.", "r²SCAN+U search for the lowest filling of the orbitals, 3 runs (spin-polarised, light settings): from 52 s (12 atoms, 16 k-points) to 3.7 min (6 atoms, 32 k-points) on 4 vCPUs (Intel Xeon), summing to 6.6 min.", "r²SCAN+U relaxation, 8 runs (spin-polarised): from 81 s (6 atoms, 512 k-points, 3 steps) to 17 min (6 atoms, 240 k-points, 22 steps) on 16 vCPUs, summing to 44 min.", "r²SCAN+U relaxation, with its SCF unconverged (6 atoms, 240 k-points, spin-polarised, 6 steps): 5.1 min on 16 vCPUs (Intel Xeon).", "r²SCAN+U single point with band energies, 3 runs (12 atoms, spin-polarised): from 32 s (80 k-points, bands at 12 k-points) to 2.1 min (256 k-points, bands at 370 k-points) on 16 vCPUs (Intel Xeon), summing to 3.8 min.", "r²SCAN+U+SOC single point with band energies, 2 runs (12 atoms, 80 k-points): 2.2 min (bands at 12 k-points) and 9.7 min (with a search for the band edges over many further k-points) on 16 vCPUs.", "Together these used 23 vCPU-hours."]}}